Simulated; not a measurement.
{"formula": "PuRh2Au", "space_group": "P4/mmm", "property": "magnetic ground state among collinear orders", "method": {"name": "r²SCAN", "program": "dft", "known_error": "On compounds of Ce, Yb and the actinides in our tests, it told rightly whether a magnet has a net moment or is an antiferromagnet in 29 of 41, and gave moments to 30 of 43 that have no magnetic order."}, "notes": ["The moments are spins alone, and a site's is that within a sphere whose radius is about 0.4 of its atom's shortest bond.", "The values with spin–orbit coupling rest on a further run, with no atom moved and the spins started along c. All the others leave it out. A small change in an actinide's spin doesn't show that the coupling matters little.", "The polarisation is averaged over about 0.1 eV.", "A partly filled 5f shell has several states in r²SCAN, and a calculation can end in one that is up to 0.1 eV per atom above the lowest, with another gap and another ranking of the magnetic orders. In our tests, r²SCAN's volumes for metals with moments on plutonium ran from 6% too small to 10% too large.", "The moments on plutonium are the spins alone, without the orbital moment, which opposes the spin and is usually as large or larger. The real moments on plutonium, and their order, may be quite different, and in many such metals they vanish. With five 5f electrons plutonium's real moment is about 1 μB at most, and with six it is zero, so a larger spin here doesn't mean a larger real moment.", "DFT can miss strong correlation in the 5f bands of plutonium, so the real states at the Fermi level may be quite different.", "r²SCAN can give a metal moments that are too large, or that the real one lacks, and can choose the wrong order."], "caution": "Some of these results are doubtful; see the notes after them.", "values": {"magnetic_order": "ferromagnetic", "kind_of_order_is_decided_in_this_method": true, "net_moment_μB_per_formula_unit": 3.87, "magnetisation_T": 0.65, "site_moments_μB": {"Pu": 4.23, "Rh": -0.31, "Au": -0.03}, "spin_polarisation_at_fermi_level_percent": 60, "with_spin_orbit": {"sizes_of_spin_moments_μB": {"Pu": 3.98, "Rh": 0.27}, "net_spin_moment_μB_per_formula_unit": 3.67}, "without_it_on_the_same_k_points": {"sizes_of_spin_moments_μB": {"Pu": 4.23, "Rh": 0.31}, "net_spin_moment_μB_per_formula_unit": 3.85}, "list_of_orders": [{"order": "parallel spins", "energy_meV_per_magnetic_atom": 0}, {"order": "spins opposed in all of the Pu–Pu pairs at 3.83 Å and all at 4.26 Å", "energy_meV_per_magnetic_atom": 118}, {"order": "spins opposed in half of the Pu–Pu pairs at 3.83 Å and none at 4.26 Å", "energy_meV_per_magnetic_atom": 137}, {"order": "spins opposed in all of the Pu–Pu pairs at 3.83 Å and half at 4.26 Å", "energy_meV_per_magnetic_atom": 139}]}, "structure": {"cell": {"a": 4.232, "c": 3.867}, "sites": [["Pu", "1a", 0, 0, 0], ["Rh", "2e", 0, 0.5, 0.5], ["Au", "1c", 0.5, 0.5, 0]], "relaxed_in": "r²SCAN", "starting_structure": "a calculated one from the Alexandria database"}, "ground_state": {"method": "r²SCAN", "program": "dft", "energy_above_hull_meV_per_atom": 0}, "notes_on_the_results": {"notes": ["By their coarse meshes of k-points, the list's energies can be several meV off.", "The opposed moments on Rh are too small to count in the order's name, and over 0.5 μB they would make it ferrimagnetic.", "This is the lowest state found from eight collinear starts. The list's distances and energies, per Pu, are from rougher runs with fewer k-points, on the structure relaxed from parallel spins. With the two compared states relaxed and with the full k-points, the best other state lies 14.7 meV per Pu higher. The list leaves out further states, from +148 up."]}}